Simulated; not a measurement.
{"formula": "AgZn2AlS4", "space_group": "I-42m", "property": "band gap under pressure", "method": {"name": "r²SCAN, from cells of slightly less and more volume with the shape and atoms relaxed, at 0 K", "program": "dft", "known_error": "In our tests of r²SCAN on nine mostly stiff crystals without moments, the gap's dE/d ln V was on average 1.0 eV from the measured one and its dE/dP 7 meV per GPa, though a soft crystal's error per GPa can be many times that."}, "notes": ["The remaining notes are on the crystal's structure and ground state.", "r²SCAN puts Cu's and Ag's filled d levels too high, so such a compound's gap is typically 0.6 to 1.1 eV too narrow, and can close."], "values": {"gap_slope_with_pressure_meV_per_GPa": 55.5, "gap_slope_with_log_volume_eV": -4.19, "least_direct_gap_slope_with_log_volume_eV": -4.19, "hydrostatic_bulk_modulus_GPa": 75.5}, "structure": {"cell": {"a": 5.538, "c": 10.63}, "sites": [["Ag", "2a", 0, 0, 0], ["Zn", "4d", 0, 0.5, 0.25], ["Al", "2b", 0, 0, 0.5], ["S", "8i", 0.2292, 0.2292, 0.3711]], "relaxed_in": "r²SCAN", "starting_structure": "a calculated one from the Alexandria database"}, "ground_state": {"method": "r²SCAN", "program": "dft", "energy_above_hull_meV_per_atom": 13, "band_gap_eV": 2.42, "magnetic_order": "none"}, "notes_on_the_results": {"notes": ["With 2% less and more volume (steps of 0.02 in ln V), and the shape and atoms relaxed, the pressure changes by +1.58 and −1.44 GPa, which is a bulk modulus of 75.5 GPa. Each 1% of volume changes a by 0.33% and c by 0.33%.", "The r²SCAN gap changes by +84 meV when squeezed and by −83 meV when stretched, so dE/d ln V is −4.19 eV and dE/dP is 55.5 meV per GPa.", "The gap stays direct, so the least direct gap has nearly the same slope."]}, "run_times": {"this_property": ["r²SCAN relaxation in a fixed cell, 5 runs (8 atoms, 245 k-points): from 10 s (1 step) to 18 s (3 steps) on 4 vCPUs (AMD EPYC), summing to 68 s.", "r²SCAN single point with band energies, 3 runs (8 atoms, 75 k-points, bands at 40 k-points): 8 to 9 s each on 4 vCPUs (AMD EPYC), summing to 26 s.", "Together these used 6.3 vCPU-minutes."]}}